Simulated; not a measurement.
{"formula": "CaNiAu", "space_group": "Imma", "property": "electric field gradients and quadrupole couplings", "method": {"name": "r²SCAN", "program": "our DFT code", "known_error": "These runs use's own PAW data, which differ from the ground state's."}, "notes": ["The gradients are for atoms at rest. Vzz is the tensor's principal value of largest size. A coupling is the size of eQVzz/h, for the isotope's tabulated quadrupole moment Q (Stone, IAEA, INDC(NDS)-0833, 2021).", "Spin–orbit coupling is left out, which can move the gradients at and beside Au. In our tests it moved some heavy elements' by next to nothing, and Bi's in Bi₂Se₃ by over half."], "caution": "Some of these results are doubtful; see the notes after them.", "structure": {"cell": {"a": 5.628, "b": 5.225, "c": 7.32}, "sites": [["Ca", "4e", 0, 0.25, 0.6346], ["Ni", "4a", 0, 0, 0], ["Au", "4c", 0.25, 0.25, 0.25]], "relaxed_in": "r²SCAN", "starting_structure": "a guess, made by putting other elements into a known structure and scaling its cell"}, "values": {"sites": {"Ca": {"Vzz_1e21_V_per_m2": -0.13, "asymmetry": 0.71, "isotope": "43Ca", "quadrupole_coupling_size_MHz": 0.133, "highest_NQR_line_MHz": 0.027}, "Ni": {"Vzz_1e21_V_per_m2": -2.43, "asymmetry": 0.88, "isotope": "61Ni", "quadrupole_coupling_size_MHz": 9.53, "highest_NQR_line_MHz": 5.35}, "Au": {"Vzz_1e21_V_per_m2": -29.7, "asymmetry": 0.0, "Vzz_axis": "at 32° to its shortest bond (to Ni)", "isotope": "197Au", "quadrupole_coupling_size_MHz": 393, "highest_NQR_line_MHz": 197}}}, "ground_state": {"method": "r²SCAN", "program": "our DFT code", "energy_above_hull_meV_per_atom": 132, "magnetic_order": "none"}, "notes_on_the_results": {"notes": ["Among the atoms of Au, Vzz lies along 2 different directions.", "By Löwdin's projections in our DFT code, Au's d orbitals hold 9.64 electrons, and dxy + dx²−y² − (dxz + dyz)/2 − dz² is +0.02, with z along the axis of Vzz. These counts move charge from anions to cations, so they compare only between sites with like neighbours, and to about 0.03 electron. A positive imbalance makes Vzz more positive, but uneven p orbitals, which aren't counted, often outweigh it.", "The gradient at Au is less sure than the known error says. Those of linear gold(I) were 11 to 38% too small, and those of square-planar gold(III) up to 1.9 mm/s off, most of all where the measured one is near zero.", "The gradient at Ni is less sure than the known error says. In our repeats of gradients over 0.3 × 10²¹ V/m² that passed our other checks, our DFT code's and VASP's sizes differed by over a quarter at 17 of 48 sites of Ni, against 4% of the sites of most other elements.", "At Ca and Ni, a coarser mesh of k-points may change the gradient by up to a quarter, or by 0.04 × 10²¹ V/m² where it is small.", "Where the asymmetry is near 1, Vzz's sign and axis say little."]}, "run_times": {"this_property": ["Our DFT code, r²SCAN single point with electric field gradients (6 atoms, 3,888 k-points): 6.8 min on 4 vCPUs (Intel Xeon).", "Our DFT code, r²SCAN single point with electric field gradients on a coarser k-mesh as a check (6 atoms, 12×12×12 k-mesh): 56 s on 4 vCPUs (Intel Xeon).", "Our DFT code, r²SCAN single point (6 atoms, 10×10×10 k-mesh): 35 s on 4 vCPUs (AMD EPYC).", "Together these used 33 vCPU-minutes."]}}